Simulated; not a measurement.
{"formula": "AgPdO2", "space_group": "I4_122", "property": "refractive index and optical absorption", "method": {"name": "r²SCAN by independent particles, moved to HSE06's gap, without excitons, local fields, phonons or spin–orbit coupling", "program": "dft", "known_error": "We have no test on magnets, and in our tests on 54 other crystals with direct gaps over 1.2 eV, it missed the refractive index measured below the gap by 3% on average."}, "notes": ["The onsets share the error of HSE06's gap. We have no test on such magnets, and in our tests on 44 magnetic insulators of 3d metals HSE06 missed the measured gap by 0.7 eV on average.", "The remaining notes are on the crystal's structure and ground state.", "r²SCAN can choose the wrong magnetic order, or give one to a crystal that really has none."], "caution": "Some of these results are doubtful; see the notes after them.", "values": {"refractive_index_at_long_wavelengths": 3.66, "electronic_permittivity": 13.4, "refractive_index_at_589_nm": 2.32, "refractive_index_at_589_nm_by_polarisation": {"across c": 2.32, "along c": 2.36}, "birefringence_at_long_wavelengths": 0.586, "birefringence_at_589_nm": 0.345, "abbe_number": null, "onset_of_direct_absorption_at_1_per_μm_eV": 1.46, "onset_above_band_gap_eV": 0.15, "onset_of_direct_absorption_at_10_per_μm_eV": 1.55, "direct_absorption_at_589_nm_per_μm": 30, "efficiency_of_an_ideal_solar_cell_0.5_μm_thick_by_direct_absorption_percent": 28.4}, "structure": {"cell": {"a": 4.451, "c": 10.885}, "sites": [["Ag", "4a", 0, 0, 0], ["Pd", "4b", 0, 0, 0.5], ["O", "8f", 0.2721, 0.25, 0.125]], "relaxed_in": "r²SCAN", "starting_structure": "a calculated one from the Alexandria database"}, "ground_state": {"method": "r²SCAN", "program": "dft", "energy_above_hull_meV_per_atom": 68, "magnetic_order": "antiferromagnetic"}, "notes_on_the_results": {"notes": ["Every transition is moved up by 1.20 eV, which makes the least direct gap 1.46 eV, as in HSE06. The band gap in HSE06 is 1.31 eV, and without phonons nothing is absorbed between the two.", "The transition across r²SCAN's least direct gap is forbidden or nearly so: its Kane energy 2|p|²/m is under 0.01 eV. No transition at that point up to 3.0 eV higher has a mean Kane energy of 1 eV. But absorption is strong just above that gap, so the transition across the least direct gap doesn't describe the edge.", "The polarisations' onsets lie close together: their spread, from where one reaches 1 per μm to where all do, is 0.02 eV.", "Up to 8 eV, the mean ε₂, smoothed by 0.1 eV, has 5 peaks, of which the lowest in energy and the most prominent are 33 at 1.7 eV, 14 at 2.8 eV, 8.0 at 4.4 eV and 7.2 at 7.0 eV.", "Light of 589 nm lies above the direct gap, so the index there is the real part of a complex one, which we haven't tested and which can change fast with the wavelength. The mean index rises by 1.0359 from 656 to 486 nm, for an Abbe number of 1.3, which doesn't count, since the crystal absorbs at or near those wavelengths.", "Sunlight (AM1.5G) offers 35.6 mA/cm² above the band gap of 1.31 eV, of which a film 500 nm thick on a mirror, with no reflection at its front, absorbs 30.4 by direct transitions. With only the radiative loss of a perfect absorber with that gap, a film's efficiency would be 28.4%. That is as uncertain as the absorption near the edge.", "The shift exceeds the gap that it corrects, so the strength of the absorption near the edge is uncertain. Where that absorption is strong, the index is uncertain too, even at long wavelengths. In a magnet one shift for all transitions is crude, and those within an ion's own shell, which colour many such crystals, are missing. Its magnetic order, with its orbitals, has less symmetry than the given structure, and so adds to any difference between polarisations. Domains, or warmth, would average that part out.", "The order of its spins splits polarisations that the given structure makes alike, so the spread of the onsets is unsure, and the birefringence may owe something to that order.", "The remaining notes are on the crystal's structure and ground state.", "The crystal lies 68 meV per atom above another structure of this formula, one from the Materials Project in space group P2/m.", "In its magnetic order, a distortion strains the crystal by up to 0.5% and shifts atoms by up to 0.02 Å, which is averaged out in the structure that is given.", "Without a U, the gap in r²SCAN of a compound with moments on an open d shell can be several times too narrow."]}, "run_times": {"this_property": ["HSE06 single point with band energies (16 atoms, 36 k-points, bands at 9 k-points, spin-polarised): 73 s on 16 vCPUs (Intel Xeon).", "r²SCAN single point with independent-particle optics (16 atoms, 512 k-points, 166 bands, k·p interpolation between the k-points, spin-polarised): 3.4 min on 16 vCPUs (Intel Xeon).", "r²SCAN single point with independent-particle optics (16 atoms, 512 k-points, 1 k-point for the optics, 39 empty bands, spin-polarised): 1.7 min on 16 vCPUs (Intel Xeon).", "Together these used 1.7 vCPU-hours."]}}